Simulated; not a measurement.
{"formula": "Y4Te7", "space_group": "P-42m", "property": "electric field gradients and quadrupole couplings", "method": {"name": "r²SCAN+rVV10", "program": "dft", "known_error": "In our tests on 74 crystals, 83 quadrupole couplings of various elements lay typically 10% from the measured ones, and within 25% four times in five, though small ones can be far off."}, "notes": ["The gradients are for atoms at rest. Vzz is the tensor's principal value of largest size. A site's number counts its element's sites in the structure's order.", "Spin–orbit coupling is left out, which can move the gradients at and beside Te. In our tests it moved some heavy elements' by next to nothing, and Bi's in Bi₂Se₃ by over half."], "caution": "Some of these results are doubtful; see the notes after them.", "structure": {"cell": {"a": 6.096, "c": 8.865}, "sites": [["Y", "4n", 0.2457, 0.2457, 0.2702], ["Te", "1a", 0, 0, 0], ["Te", "2e", 0.5, 0, 0], ["Te", "4n", 0.2532, 0.2532, 0.6306]], "relaxed_in": "r²SCAN+rVV10", "starting_structure": "a calculated one, made by putting other elements into a structure from the Materials Project or the Crystallography Open Database and relaxing it with the learned potential PET-OMat"}, "values": {"sites": {"Y": {"Vzz_1e21_V_per_m2": 2.67, "asymmetry": 0.3}, "Te1": {"Vzz_1e21_V_per_m2": -31.9, "asymmetry": 0.0, "Vzz_axis": "along c"}, "Te2": {"Vzz_1e21_V_per_m2": 39.2, "asymmetry": 0.22, "Vzz_axis": "at right angles to c (towards a neighbouring Te)"}, "Te3": {"Vzz_1e21_V_per_m2": -7.37, "asymmetry": 0.5, "Vzz_axis": "at 66° to its shortest bond (to Y)"}}}, "ground_state": {"method": "r²SCAN+rVV10", "program": "dft", "energy_above_hull_meV_per_atom": 38, "magnetic_order": "none"}, "notes_on_the_results": {"notes": ["By Löwdin's projections, Te1's p orbital along the axis of Vzz holds 1.56 electrons, and the two across it 1.29 each on average; Te2's p orbital along the axis of Vzz holds 1.24 electrons, and the two across it 1.60 each on average; Te3's p orbital along the axis of Vzz holds 1.58 electrons, and the two across it 1.53 each on average. These counts move charge from anions to cations, so they compare only between sites with like neighbours, and to about 0.03 electron. In our tests such counts followed large changes of a gradient, but not always those of about 10%.", "At Y, a coarser mesh of k-points may change the gradient by up to a quarter, or by 0.04 × 10²¹ V/m² where it is small."]}, "run_times": {"this_property": ["r²SCAN+rVV10 single point with electric field gradients (11 atoms, 576 k-points): 23 s on 16 vCPUs (AMD EPYC).", "r²SCAN+rVV10 single point with electric field gradients (11 atoms, 256 k-points): 51 s on 4 vCPUs (AMD EPYC).", "r²SCAN+rVV10 single point (11 atoms, 256 k-points): 67 s on 4 vCPUs (AMD EPYC).", "Together these used 14 vCPU-minutes."]}}